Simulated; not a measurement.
{"material": "amorphous SiO₂/largely crystalline HfO₂ with an oxide layer of 50% Ta and 50% Zr, at 10.9×10¹⁴ cations/cm²", "family": "thinner and thicker dipole layers between amorphous silica and largely crystalline hafnia", "design": {"dopant": "Ta", "codopant": "Zr", "share": 50, "cations": 12}, "added_cations_1e14_per_cm2": {"Ta": 5.44, "Zr": 5.44}, "method": "Learned potentials made this structure. NEP89 quenched the two films, and PET-MAD relaxed them, and then, with every mass set to 25 u, melted the middle of the stack at 5000 K, held it at 3200 K for 4.5 ps, cooled it to 1400 K in 9 ps and then to 100 K, and relaxed it. r²SCAN in our DFT code at 500 eV (PAW, Γ point, dipole correction) then relaxed it for up to 12 steps, towards 0.12 eV/Å. Atoms tagged 0 stayed where the potentials put them, and those tagged 2 moved as one body. The undoped stacks' and crystalline oxides' values were calculated beforehand in our DFT code, with the same PAW files. A threshold shift is the vacuum step of a blank, which is the same stack with a layer of HfO₂, less this stack's. The blank's layer has as many cations as this one. What HSE06 adds to the blank is taken from a blank with eight. No cell was tested for whether bonds still join the silica to the hafnia.", "check_against_measurements": {"summary": "At these doses this method failed its check, on La, Al and Y. With 4 cations their shifts from the blank were 0.165 V off (root mean square), where predicting no shift gives 0.166, and with 12 they were 0.37 V off, against 0.29. From the stack with no layer, which wasn't the check's zero, they were 0.05 and 0.20 V off. At both doses the three came out in the measured order, and differences between them were 0.04 and 0.31 V off, against 0.26 and 0.47 for predicting none. The measured values were interpolated or scaled from other doses. The other elements, and the gap, thickness and energy, are unchecked.", "properties": {}}, "limits": "There is no silicon channel, gate metal or fixed charge, and the layer was put at the interface by hand. The potentials have no explicit long-range electrostatics. PET-MAD's energies favour large dipoles more than r²SCAN's do, so it probably exaggerates differences between layers. The slab's free faces can set its gap. The melt's height is fixed by an assumed volume for each oxide, which the added thickness mostly repeats.", "zero_of_the_shifts": "The blank only adds HfO₂ to HfO₂, which should shift nothing, yet its vacuum step lies 0.41 ± 0.05 V from that of the stack with no layer, for an unknown cause. So the zero of these shifts is unsure by about that much, and those from the blank were mostly more negative than the measured ones. This layer's mean shift is negative from the blank and positive from the stack with no layer, so the calculation doesn't show which way it moves a threshold.", "cells": 128, "threshold_shift_V": {"mean": -0.177, "standard_error": 0.065}, "added_thickness_angstrom": {"mean": 4.403, "standard_error": 0.021}, "slab_gap_r2SCAN_plus_HSE06_opening_eV": {"mean": 4.857, "standard_error": 0.029}, "energy_per_cation_from_crystalline_oxide_eV": {"mean": 0.285, "standard_error": 0.021}, "single_cells_shifts_V": [-0.61, 0.96, -0.06, 1.9, -0.04, -0.29, -0.89, -1.21, 0.09, 0.19, 0.12, -1.15, 0.67, 0.96, 1.33, -0.26, 0.66, -0.01, -0.12, -0.97, -0.4, -0.38, 0.77, -0.95, -0.18, -0.63, 0.19, 0.49, -1.35, -0.33, -0.49, 0.1, 0.49, 0.14, -0.14, 0.32, -0.16, 0.23, 0.44, -0.88, 0.29, -0.51, -0.25, -0.61, 0.53, -0.74, 0.48, -0.97, 1.06, 0.81, -0.9, 0.2, -2.24, -0.03, -0.58, 0.26, 0.84, 0.12, -0.06, 0.32, -1.36, 0.83, -0.12, -0.71, -0.37, 0.29, -0.68, -1.27, 0.07, 0.13, -0.09, -0.39, -0.94, -0.76, -1.11, -2.0, -0.98, -0.18, -0.59, 1.13, 0.09, -1.89, 0.74, 0.44, -0.36, 0.62, 0.63, -0.14, -0.22, -0.94, 0.25, 0.1, -0.35, 0.06, 0.27, -1.53, -2.09, -0.11, -1.11, 0.09, 0.52, 0.18, -0.75, -0.71, 0.39, -1.06, -0.28, -0.37, -0.38, 1.41, 0.29, -0.54, -0.59, 0.18, 0.31, 0.22, 0.94, -0.77, -0.33, -0.92, -0.08, 0.59, -0.33, 0.17, -0.2, -2.06, -0.42, -0.19], "report": "Means over 128 cells, each ± its standard error. Learned potentials melted, quenched and relaxed them, and r²SCAN relaxed their middles further.\nThreshold shift from the blank: −0.18 ± 0.07 V. Single cells scatter by 0.74 V, with quartiles of −0.62, −0.13 and +0.27 V.\nThat is a dipole of −0.04 ± 0.02 D for each added cation, counted positive where the hafnia's side is positive.\nFrom the stack with no layer, the shift would be +0.23 ± 0.06 V. At this dose that zero came nearer the measurements, on the three elements that were compared. The two zeros give opposite signs here.\nFormal ionic charges on the same atoms, with no electronic screening, would give −0.28 ± 0.35 V from the blank.\nIn 4 of the cells, HSE06 at fixed atoms moves the shift by −0.00 ± 0.02 V. That isn't included.\nMeasured with Ta alone, in other stacks: about +0.1 V from a cap of unknown dose (Sato et al., VLSI Symposium 2008).\nNo measured shift was compared for Zr.\nTa: effective coordination number 5.0, with Ta–O bonds of 1.93 Å. Of its oxygens, 21% also bind Si and 44% Hf. Its depths have a standard deviation of 2.1 Å.\nZr: effective coordination number 5.2, with Zr–O bonds of 2.07 Å. Of its oxygens, 25% also bind Si and 43% Hf. Its depths have a standard deviation of 2.1 Å.\nAgainst the stack with no layer, Si–O–Si bridges change by −2.0 ± 0.2 a cell, and oxygens on just one Si by +4.0 ± 0.4. Against the blank, whose HfO₂ itself opens about two bridges, they change by +0.4 ± 0.2 and −0.8 ± 0.4.\nThickness added to the stack with no layer: +4.40 ± 0.02 Å. The melt was held 4.39 Å taller, by an assumed 40.4 Å³ for each added cation with its oxygen, so this thickness mostly repeats an input.\nGap of the whole slab: 4.86 ± 0.03 eV, against 5.10 in the blank. It is r²SCAN's mean of 3.75 eV, plus the 1.11 eV that HSE06 adds in 4 of the cells.\nIn r²SCAN the highest filled state lies 95% on O, with 29% in the two unmelted outer layers. In r²SCAN the lowest empty state lies 44% on Ta, 35% on O, 11% on Zr, 9% on Hf, with 5% in the two unmelted outer layers. A state's shares are as our DFT code divides it among the atoms, and another division would give other shares.\nEnergy to take in a cation from Ta₂O₅ (space group 15, relaxed in r²SCAN in VASP) and ZrO₂ (space group 14, relaxed in r²SCAN in VASP): +0.28 ± 0.02 eV. It includes what the fast quench leaves in the glass.\nThe blank's layer has as many cations as this one. What HSE06 adds to the blank is taken from a blank with eight. No cell was tested for whether bonds still join the silica to the hafnia.\nr²SCAN's root mean square force on the melted atoms was 0.17 eV/Å before it relaxed them. The largest force left in a cell has a median of 0.10 eV/Å, and is at most 2.10.", "run_times": ["melt and quench of 2 cells with the learned potential PET-MAD, 64 runs (183 atoms): 2,191 to 5,471 s each on 4 vCPUs (AMD EPYC, Intel Xeon).", "r²SCAN relaxation in our DFT code, 128 runs (183 atoms): 156 to 1,100 s each on 16 vCPUs (AMD EPYC, Intel Xeon).", "HSE06 single point in our DFT code, 4 runs (183 atoms): 549 to 808 s each on 16 vCPUs (AMD EPYC)."]}